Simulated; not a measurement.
{"formula": "Nb5Ga2Sn", "space_group": "Fmmm", "property": "plasma frequency and Fermi velocity", "method": {"name": "r²SCAN", "program": "The DFT code and BoltzTraP2 26.3.1", "known_error": "In our tests on 28 metals, its plasma frequencies missed the measured ones by 13% in the median and were mostly too high, most of all in the magnets Fe and FeSn, at 1.7 and 2.6 times the measured."}, "notes": ["BoltzTraP2 interpolated the bands from 2419 irreducible k-points. The sums over the Fermi surface are at 300 K, without spin–orbit coupling. The plasma frequency is Drude's, unscreened. All electrons are taken to have one mean free path λ, which isn't calculated. Correlations that make electrons heavier are left out."], "structure": {"cell": {"a": 5.11, "b": 14.772, "c": 14.915}, "sites": [["Nb", "8g", 0.2435, 0, 0], ["Nb", "16m", 0, 0.1066, 0.1711], ["Nb", "16m", 0, 0.1823, 0.3986], ["Ga", "8f", 0.25, 0.25, 0.25], ["Ga", "8h", 0, 0.1651, 0], ["Sn", "8i", 0, 0, 0.3304]], "relaxed_in": "r²SCAN", "starting_structure": "a calculated one, made by putting other elements into a structure from the Materials Project or the Crystallography Open Database and relaxing it with the learned potential PET-OMat"}, "values": {"plasma_frequency_eV": 2.92, "rms_fermi_velocity_1e5_m_per_s": 2.91, "resistivity_times_mean_free_path_1e-16_ohm_m2": 18.6, "lowest_plasma_frequency_eV": 2.31, "highest_plasma_frequency_eV": 3.77, "resistivity_times_mean_free_path_along_best_axis_1e-16_ohm_m2": 13.2, "resistivity_times_mean_free_path_along_worst_axis_1e-16_ohm_m2": 24.1}, "ground_state": {"method": "r²SCAN", "program": "dft", "energy_above_hull_meV_per_atom": 8, "magnetic_order": "none"}, "notes_on_the_results": {"notes": ["The plasma frequency is 3.77 eV along a, 2.46 along b and 2.31 along c, with a root mean square of 2.92. On their own k-mesh, these sums have 0.68 states per eV and atom at the Fermi level.", "The resistivity times λ is 13.2 × 10⁻¹⁶ Ω m² along a, 22.6 along b and 24.1 along c, with a harmonic mean of 18.6."]}, "run_times": {"this_property": ["r²SCAN single point with band energies, 10 runs (16 atoms, 160 k-points): from 14 s (bands at 69 k-points) to 75 s (bands at 1,209 k-points) on 16 vCPUs (AMD EPYC), summing to 7.4 min.", "BoltzTraP2, band interpolation and Boltzmann transport, 5 runs (16 atoms, 8 bands): from 3 s (69 irreducible k-points) to 46 s (2,419 irreducible k-points) on 4 vCPUs (AMD EPYC), summing to 65 s.", "Together these used 2.0 vCPU-hours."]}}